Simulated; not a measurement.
{"material": "amorphous Zn₇₈Ga₂₂ oxide", "nominal_atomic_percent": {"Ga": 10.43, "O": 52.61, "Zn": 36.97}, "how_its_cells_were_made": "The learned potential PET-MAD-S 1.6 cooled 6 melts of about 97 atoms (starting temperature 2800 to 3400 K) at 62 to 200 K/ps, with its pressure corrected to DFT's, to 45% of their starting temperature, and then to 300 K in a few ps. VASP, in r²SCAN+rVV10 without spin, then relaxed each glass's atoms and volume at 0 K. Springs kept the hot anions from pairing. So fast a quench leaves more disorder than a real glass has, and the composition may really crystallise or unmix.", "cells": 6, "density": {"method": "The volume that VASP's r²SCAN+rVV10 gave after the learned potential's quench.", "known_error": "It was 4% from the measured density (root mean square) in 45 oxide glasses and dense films.", "g_per_cm3": 5.36}, "thermal_conductivity": {"method": "Calculated by the harmonic theory of Allen and Feldman, in r²SCAN+rVV10 without spin, by our plane-wave PAW DFT code. That relaxed each cell's atoms again at its volume, to 0.003 eV/Å, and found its force constants by perturbation theory, at 500 eV and Γ. They were interpolated to 4×4×4 wavevectors, with the long-ranged forces of the Born charges. A mode's diffusivity sums its couplings to the others by the heat flux, and we gave that sum's delta function a Gaussian's standard deviation of 0.95 to 0.98 meV, which is four spacings of the lower half of the modes. The modes have Bose–Einstein statistics, and the structure is frozen at every temperature. Anharmonicity, the long free paths of sound waves, any electrons' heat and a film's interfaces are left out.", "known_error": "It usually reads low, and it failed its check on films. For about 55 bulk oxide glasses at room temperature, it gave a median 0.8 of the measured value, and 0.65 to 1.1 for eight in ten. About a quarter of those were measured as diffusivities, which we multiplied by our own heat capacities. For 19 oxide and nitride films the median was 0.8 too, but that range was 0.5 to 1.6, and it predicted the changes between one laboratory's films no better than assuming none. In–Zn and In–Ga–Zn oxides read 0.45 to 0.75, and no oxide of Hf or Zr could be checked. Other temperatures are nearly unchecked, and the cold values can be much lower still, as Si₃N₄'s was at 100 K.", "numerical_tests": "In tests on three to fourteen oxide cells each, other k-points, a higher cutoff or HSE06 moved the value at 300 K by under 2%. Twice the atoms moved Al₂O₃'s by 2%, and SiO₂'s by −1 ± 8%. VASP's force constants, with our own sum, agreed within 3% in two cells.", "cautions": ["Some of these results are doubtful; see the notes after them."], "at_300_k_w_per_m_k": 0.756, "its_standard_error_over_the_cells": 0.02, "by_cell_at_300_k_w_per_m_k": {"1": 0.788, "2": 0.718, "3": 0.72, "4": 0.814, "5": 0.761, "6": 0.735}, "thermal_diffusivity_at_300_k_mm2_per_s": 0.285, "by_temperature_w_per_m_k": {"100 K": 0.467, "150 K": 0.589, "200 K": 0.668, "250 K": 0.72, "300 K": 0.756, "400 K": 0.799, "500 K": 0.822, "600 K": 0.836}, "notes_on_the_results": {"cautions": ["In cell 1, the Bragg reflections are near or over our limit for a glass, so there may be some crystalline order."]}}, "minimum_thermal_conductivity": {"method": "Cahill and Pohl's formula, for comparison, with the speeds of sound from Voigt's averages of VASP's r²SCAN+rVV10 elastic constants. For those a learned potential proposed how the ions follow a strain.", "known_error": "For about 75 oxides and nitrides, the value at 300 K was a median 1.0 times the measured one, and 0.7 to 1.6 for eight in ten. Such cells' Young's moduli average about a fifth under the measured ones, so the speeds are probably a tenth low.", "longitudinal_and_transverse_speeds_km_per_s": [5.05, 2.48], "at_300_k_w_per_m_k": 0.93, "at_high_temperature_w_per_m_k": 1.0}, "thermodynamics": {"method": "Our harmonic sums over the same r²SCAN+rVV10 modes of our DFT code, at constant volume.", "known_error": "They weren't checked against measurements. They leave out anharmonicity, expansion, the glass transition and the configurational entropy.", "heat_capacity_j_per_g_k": {"100 K": 0.237, "150 K": 0.332, "200 K": 0.404, "250 K": 0.457, "300 K": 0.495, "400 K": 0.543, "500 K": 0.569, "600 K": 0.585}, "vibrational_entropy_at_300_k_j_per_k_and_mole_of_atoms": 22.9, "zero_point_energy_mev_per_atom": 60.6}, "vibrations": {"method": "Our sums over the same harmonic r²SCAN+rVV10 modes and Allen–Feldman diffusivities of our DFT code, with the cells pooled. A participation ratio is 1 where all atoms share a mode's energy equally.", "known_error": "They weren't checked against measurements. In four cells of various glasses, VASP's wavenumbers agreed within about 5 cm⁻¹ (root mean square). So small a cell describes the lowest band poorly, and overstates a localised mode's participation ratio.", "columns": ["per cent of the modes", "their mean diffusivity in mm²/s", "per cent of the conductivity at 300 K", "their mean participation ratio at Γ", "per cent of the infrared intensity at Γ, by the Born charges of every cell"], "by_wavenumber_per_cm": {"0 to 50": [1.9, 0.798, 6.8, 0.19, 0.2], "50 to 100": [11.1, 0.414, 20.2, 0.33, 1.4], "100 to 150": [14.2, 0.38, 23.2, 0.36, 2.3], "150 to 200": [9.7, 0.348, 14.2, 0.4, 3.0], "200 to 250": [8.2, 0.299, 9.9, 0.39, 3.5], "250 to 300": [7.2, 0.183, 5.1, 0.36, 5.6], "300 to 350": [6.2, 0.15, 3.4, 0.28, 9.9], "350 to 400": [5.3, 0.166, 3.0, 0.2, 14.5], "400 to 450": [5.4, 0.176, 3.0, 0.19, 15.7], "450 to 500": [5.8, 0.188, 3.2, 0.21, 13.8], "500 to 550": [5.6, 0.177, 2.7, 0.21, 8.7], "550 to 600": [6.0, 0.161, 2.4, 0.18, 8.0], "600 to 650": [5.1, 0.146, 1.7, 0.16, 5.2], "650 to 700": [4.3, 0.109, 0.9, 0.12, 4.0], "700 to 750": [2.7, 0.055, 0.3, 0.06, 2.9], "750 to 800": [1.0, 0.036, 0.1, 0.04, 1.2], "800 to 850": [0.1, 0.006, 0.0, 0.01, 0.1]}}, "dielectric_response": {"method": "Perturbation theory in r²SCAN+rVV10 by our DFT code, on a shifted 2×2×2 mesh, with the ions' part from the harmonic modes at Γ. One soft mode can dominate that part in a cell, so these are medians over every cell.", "known_error": "These weren't themselves checked against measurements. In 356 oxide cells both constants were a median 2% above those of a method in VASP, whose static constant erred by about 25% against measured oxides. That one was 1.6 to 1.8 times too high for five of nine films with much La or Zr, and only 0.4 to 0.6 of the four highest measured constants, those of Nb₂O₅, SrTa₂O₆, LaLuO₃ and a bismuth borate.", "electronic_dielectric_constant": 4.03, "static_dielectric_constant": 12.5, "mean_born_charges_e": {"Ga": 2.81, "O": -2.02, "Zn": 2.08}}, "notes_on_the_results": {"remarks": ["2 of the 6 melts showed Bragg peaks at first, and ended amorphous only when cooled again, faster."]}, "run_times": ["r²SCAN+rVV10 relaxation, perturbation theory with a field and Allen–Feldman sums in our DFT code, 6 runs (95 to 99 atoms): 574 to 691 s each on 16 vCPUs (AMD EPYC)."]}